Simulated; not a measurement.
{"formula": "Ba6AuN", "space_group": "P-31m", "property": "Mössbauer parameters", "of": {"nucleus": "197Au"}, "method": {"name": "r²SCAN+rVV10", "program": "dft", "known_error": "Those of linear gold(I) were 11 to 38% too small, and those of square-planar gold(III) up to 1.9 mm/s off, most of all where the measured one is near zero. These runs use the DFT code's usual PAW data, as the ground state did."}, "notes": ["The hyperfine field rests on the calculated magnetic order, leaves out its orbital and dipolar parts, which can be as large, and isn't given as a value. It has hardly been tested at this nucleus, and may be several times off.", "Spin–orbit coupling is left out, which can move the gradients at and beside Au. In our tests it moved some heavy elements' by next to nothing, and Bi's in Bi₂Se₃ by over half.", "The gradients are those of the magnetic state, whose order, uneven filling of the orbitals or slight distortion can give a site a gradient or an asymmetry that the structure's symmetry forbids.", "The line was fitted to shifts from −1.47 to +2.45 mm/s, so one outside that range may be further off.", "The remaining notes are on the crystal's structure and ground state.", "r²SCAN+rVV10 can give a metal moments that are too large, or that the real one lacks, and can choose the wrong order."], "structure": {"cell": {"a": 7.754, "c": 7.679}, "sites": [["Ba", "6k", 0.2921, 0, 0.2881], ["Au", "1a", 0, 0, 0], ["N", "1b", 0, 0, 0.5]], "relaxed_in": "r²SCAN+rVV10", "starting_structure": "a calculated one from the Alexandria database"}, "values": {"sites": {"Au": {"isomer_shift_mm_per_s": null, "quadrupole_splitting_mm_per_s": 2.68, "Vzz_1e21_V_per_m2": 25.3, "asymmetry": 0, "Vzz_axis": "along c", "contact_hyperfine_field_T": null}}}, "ground_state": {"method": "r²SCAN+rVV10", "program": "dft", "energy_above_hull_meV_per_atom": 81, "magnetic_order": "ferromagnetic", "kind_of_order_is_decided_in_this_method": false}, "notes_on_the_results": {"notes": ["The parameters are for atoms at rest. Velocities are for the γ ray of 77.3 keV. The splitting has the sign of eQVzz, for the ground level's tabulated quadrupole moment Q of +547 mb (Stone, IAEA, INDC(NDS)-0833, 2021).", "At Au the isomer shift comes out as +9.35 mm/s.", "At Au the calculation gives a contact hyperfine field of −38.4 T, counted as positive along the crystal's net spin moment.", "By Löwdin's projections in the DFT code, Au's d orbitals hold 9.67 electrons, and dxy + dx²−y² − (dxz + dyz)/2 − dz² is +0.01, with z along the axis of Vzz. These counts move charge from anions to cations, so they compare only between sites with like neighbours, and to about 0.03 electron. A positive imbalance makes Vzz more positive, but uneven p orbitals, which aren't counted, often outweigh it.", "The isomer shift is against a source in Pt, from the density at the nucleus by a straight line that is fitted to the measured shifts of 12 sites. It misses those by nearly a fifth of their range, so the shift isn't given as a value."]}, "run_times": {"this_property": ["r²SCAN+rVV10 single point with electric field gradients (8 atoms, 1,200 k-points, spin-polarised): 96 s on 16 vCPUs (Intel Xeon).", "r²SCAN+rVV10 single point with electric field gradients on a coarser k-mesh as a check (8 atoms, 576 k-points, spin-polarised): 4.1 min on 4 vCPUs (Intel Xeon).", "r²SCAN+rVV10 single point (8 atoms, 7×7×7 k-mesh, spin-polarised): 85 s on 16 vCPUs (Intel Xeon).", "Together these used 65 vCPU-minutes."]}}